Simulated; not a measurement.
{"formula": "LaPO4", "space_group": "Cmcm", "property": "refractive index and optical absorption", "method": {"name": "r²SCAN by independent particles, moved to HSE06's gap, without excitons, local fields, phonons or spin–orbit coupling", "program": "dft", "known_error": "In our tests on 54 crystals with direct gaps over 1.2 eV, it missed the refractive index measured below the gap by 3% on average, while Abbe numbers were about a quarter too high, and absorption near the edge was often only half the measured."}, "notes": ["r²SCAN misplaces the f levels of La, so the transitions from or to them are unreliable.", "The onsets share the error of HSE06's gap. In our tests on 19 crystals other than halides to which it gave over 6 eV, HSE06 missed the measured gap, mostly an edge of absorption, by 0.65 eV on average, and was usually too narrow.", "Coordinates of k are in the reciprocal axes of the conventional cell.", "The remaining notes are on the crystal's structure and ground state.", "The gap in r²SCAN is typically 20 to 30% too narrow, by our tests."], "structure": {"cell": {"a": 7.193, "b": 6.413, "c": 7.287}, "sites": [["La", "4c", 0, 0.1502, 0.25], ["P", "4c", 0, 0.6529, 0.25], ["O", "8f", 0, 0.2006, 0.5819], ["O", "8g", 0.1716, 0.5098, 0.25]], "relaxed_in": "r²SCAN", "starting_structure": "a calculated one from the Open Quantum Materials Database"}, "values": {"refractive_index_at_long_wavelengths": 1.69, "electronic_permittivity": 2.86, "refractive_index_at_589_nm": 1.71, "refractive_index_at_589_nm_by_polarisation": {"along a": 1.68, "along b": 1.74, "along c": 1.69}, "birefringence_at_long_wavelengths": 0.058, "birefringence_at_589_nm": 0.06, "abbe_number": 75, "onset_of_direct_absorption_at_1_per_μm_eV": 7.66, "onset_above_band_gap_eV": 0.11, "onset_of_direct_absorption_at_10_per_μm_eV": 7.81, "direct_absorption_at_589_nm_per_μm": 0, "efficiency_of_an_ideal_solar_cell_0.5_μm_thick_by_direct_absorption_percent": 0.0}, "measured": ["Measured on LaPO4 (monazite, P21/c): refractive index 1.84 (at 589 nm, greatest principal value).", "Measured on LaPO4 (monazite, P21/c): refractive index 1.785 (at 589 nm, least principal value).", "Measured on LaPO4 (monazite, P21/c): refractive index 1.787 (at 589 nm, middle principal value)."], "ground_state": {"method": "r²SCAN", "program": "dft", "energy_above_hull_meV_per_atom": 25, "magnetic_order": "none"}, "notes_on_the_results": {"notes": ["Every transition is moved up by 2.13 eV, which makes the least direct gap 7.59 eV, as in HSE06. The band gap in HSE06 is 7.55 eV, and without phonons nothing is absorbed between the two.", "The transition across r²SCAN's least direct gap, at the zone-boundary point k = (1, 0, 0), is forbidden or nearly so: its Kane energy 2|p|²/m is under 0.01 eV. The first transition at that point whose mean Kane energy is 1 eV or more lies 2.46 eV higher.", "Some polarisation reaches 1 per μm at 7.65 eV, and at 7.74 eV all of them do, a spread of 0.09 eV. By axis, it is first reached at 7.74 eV along a, 7.68 eV along b and 7.65 eV along c.", "Up to 15 eV, the mean ε₂, smoothed by 0.1 eV, has peaks of 1.0 at 8.0 eV, 5.0 at 10.8 eV and 3.8 at 12.1 eV.", "The remaining notes are on the crystal's structure and ground state.", "The crystal lies 25 meV per atom above another structure of this formula, a measured one (COD 9001647) in space group P2_1/c."]}, "run_times": {"this_property": ["HSE06 single point with band energies (12 atoms, 32 k-points, bands at 2 k-points): 11 s on 16 vCPUs (AMD EPYC).", "r²SCAN single point with independent-particle optics (12 atoms, 108 k-points, 101 bands, k·p interpolation between the k-points): 54 s on 4 vCPUs (AMD EPYC).", "r²SCAN single point with independent-particle optics (12 atoms, 108 k-points, 1 k-point for the optics, 48 empty bands): 16 s on 4 vCPUs (AMD EPYC).", "Together these used 7.6 vCPU-minutes."]}}